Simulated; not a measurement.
{"formula": "Sr3YRhO6", "space_group": "R-3c", "property": "band gap under pressure", "method": {"name": "r²SCAN, from cells of slightly less and more volume with the shape and atoms relaxed, at 0 K", "program": "dft", "known_error": "In our tests of r²SCAN on nine mostly stiff crystals without moments, the gap's dE/d ln V was on average 1.0 eV from the measured one and its dE/dP 7 meV per GPa, though a soft crystal's error per GPa can be many times that."}, "notes": ["The remaining notes are on the crystal's structure and ground state.", "In our tests on compounds of Rh, Ir, Pd, Pt or Au with oxygen or a halogen, the gap in r²SCAN was typically 30 to 50% narrower than HSE06's, which may itself be too wide."], "structure": {"cell": {"a": 9.775, "c": 11.335}, "sites": [["Sr", "18e", 0.3696, 0, 0.25], ["Y", "6a", 0, 0, 0.25], ["Rh", "6b", 0, 0, 0], ["O", "36f", 0.0226, 0.179, 0.3877]], "relaxed_in": "r²SCAN", "starting_structure": "a calculated one from the Materials Project"}, "values": {"gap_slope_with_pressure_meV_per_GPa": 14.9, "gap_slope_with_log_volume_eV": -1.74, "least_direct_gap_slope_with_log_volume_eV": -1.93, "hydrostatic_bulk_modulus_GPa": 117}, "ground_state": {"method": "r²SCAN", "program": "dft", "energy_above_hull_meV_per_atom": 0, "band_gap_eV": 2.63, "magnetic_order": "none"}, "notes_on_the_results": {"notes": ["With 2% less and more volume (steps of 0.02 in ln V), and the shape and atoms relaxed, the pressure changes by +2.45 and −2.23 GPa, which is a bulk modulus of 117 GPa. Each 1% of volume changes a by 0.38% and c by 0.24%.", "The r²SCAN gap changes by +34 meV when squeezed and by −35 meV when stretched, so dE/d ln V is −1.74 eV and dE/dP is 14.9 meV per GPa.", "The least direct gap changes by +38 meV when squeezed and by −39 meV when stretched, so its dE/d ln V is −1.93 eV and its dE/dP is 16.5 meV per GPa."]}, "run_times": {"this_property": ["r²SCAN relaxation in a fixed cell, 5 runs (22 atoms, 128 k-points): from 10 s (2 steps) to 17 s (3 steps) on 16 vCPUs (AMD EPYC), summing to 64 s.", "r²SCAN single point with band energies, 3 runs (22 atoms, 32 k-points, bands at 26 k-points): 16 to 21 s each on 4 vCPUs (AMD EPYC), summing to 53 s.", "Together these used 21 vCPU-minutes."]}}